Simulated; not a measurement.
{"formula": "BaMnN2", "space_group": "Cmce", "property": "electric field gradients and quadrupole couplings", "method": {"name": "r²SCAN", "program": "dft", "known_error": "In our tests on 74 crystals, none a known magnet or with a U, 83 quadrupole couplings lay typically 10% from the measured ones, but small ones can be far off, and in four salts with nearly degenerate d orbitals Fe's Mössbauer splittings were mostly 1.6 to 3 times too large."}, "notes": ["The gradients are for atoms at rest. Vzz is the tensor's principal value of largest size. A coupling is the size of eQVzz/h, for the isotope's tabulated quadrupole moment Q (Stone, IAEA, INDC(NDS)-0833, 2021). A site's number counts its element's sites in the structure's order.", "The gradients are those of the magnetic state, whose order, uneven filling of the orbitals or slight distortion can give a site a gradient or an asymmetry that the structure's symmetry forbids. Where it makes a site's atoms differ, the largest is given. An NQR line leaves out the hyperfine field of that order, which would split it.", "The remaining notes are on the crystal's structure and ground state.", "r²SCAN can give a metal moments that are too large, or that the real one lacks, and can choose the wrong order."], "caution": "Some of these results are doubtful; see the notes after them.", "values": {"sites": {"Ba": {"Vzz_1e21_V_per_m2": -12.7, "asymmetry": 0.97, "isotope": "137Ba", "quadrupole_coupling_size_MHz": 72.7, "highest_NQR_line_MHz": 41.6}, "Mn": {"Vzz_1e21_V_per_m2": 1.08, "asymmetry": 0.66, "Vzz_axis": "along a", "isotope": "55Mn", "quadrupole_coupling_size_MHz": 8.62, "highest_NQR_line_MHz": 2.41}, "N1": {"Vzz_1e21_V_per_m2": -0.94, "asymmetry": 0.84, "isotope": "14N", "quadrupole_coupling_size_MHz": 0.463, "highest_NQR_line_MHz": 0.445}, "N2": {"Vzz_1e21_V_per_m2": 1.36, "asymmetry": 0.26, "isotope": "14N", "quadrupole_coupling_size_MHz": 0.671, "highest_NQR_line_MHz": 0.547}}}, "structure": {"cell": {"a": 5.839, "b": 11.382, "c": 7.741}, "sites": [["Ba", "8f", 0, 0.1606, 0.0634], ["Mn", "8f", 0, 0.0529, 0.6371], ["N", "8e", 0.25, 0.3985, 0.25], ["N", "8f", 0, 0.108, 0.4135]], "relaxed_in": "r²SCAN", "starting_structure": "a calculated one from the Materials Project"}, "ground_state": {"method": "r²SCAN", "program": "dft", "energy_above_hull_meV_per_atom": 0, "magnetic_order": "antiferromagnetic"}, "notes_on_the_results": {"notes": ["At Mn, a coarser mesh of k-points changes the gradient by 8%.", "By Löwdin's projections, Mn's d orbitals hold 5.45 electrons, and dxy + dx²−y² − (dxz + dyz)/2 − dz² is +0.09, with z along the axis of Vzz. These counts move charge from anions to cations, so they compare only between sites with like neighbours, and to about 0.03 electron. A positive imbalance makes Vzz more positive, but uneven p orbitals, which aren't counted, often outweigh it.", "At Ba, N1 and N2, a coarser mesh of k-points may change the gradient by up to a quarter, or by 0.04 × 10²¹ V/m² where it is small.", "Where the asymmetry is near 1, Vzz's sign and axis say little.", "The remaining notes are on the crystal's structure and ground state.", "Without a U, r²SCAN may turn an insulating nitride with moments into a metal: in our tests HSE06 opened a gap of over 0.3 eV in 12 of 40 such metals."]}, "run_times": {"this_property": ["r²SCAN single point with electric field gradients, 2 runs (32 atoms, spin-polarised): 69 s (108 k-points) and 2.1 min (210 k-points) on 16 vCPUs (AMD EPYC).", "r²SCAN single point (32 atoms, 200 k-points, spin-polarised): 2.1 min on 16 vCPUs (AMD EPYC).", "Together these used 87 vCPU-minutes."]}}